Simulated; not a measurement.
{"formula": "BaCuO2", "space_group": "Cmcm", "property": "dielectric response", "method": {"name": "r²SCAN finite displacements for the vibrations and the Born charges, by forces and Berry phases, and HSE06 perturbation theory for the electronic permittivity, at 0 K, in its magnetic order and averaged over that order's domains", "program": "dft", "known_error": "In our tests of this method on magnetic insulators in which HSE06 gave a value, most of them with a U, the electronic permittivity was typically 5% from the measured one (12 crystals, whose mean errors reached 10%), and the static one typically 7% (15, many measured at room temperature, whose mean errors reached 21%)."}, "notes": ["Perturbation theory here doesn't take r²SCAN with spin, so the electronic permittivity is HSE06's, on the same structure.", "The indices and the reflectance, at normal incidence, hold well below the gap and above the vibrations, and the polarisability is by Clausius and Mossotti's relation. A single permittivity is a mean over directions, and the single index and the reflectance follow from the mean electronic permittivity. The principal indices are listed lowest first, and the birefringence is their spread.", "Tensors have x along a and y in the plane of a and b, and a Born tensor is that of the atom at its site's listed position, with a row for each direction of the field.", "The listed frequencies are harmonic, at Γ and transverse, with each degenerate set given once. Stability away from Γ wasn't calculated.", "The remaining notes are on the crystal's structure and ground state.", "r²SCAN can choose the wrong magnetic order, or give one to a crystal that really has none."], "caution": "Some of these results are doubtful; see the notes after them.", "values": {"static_permittivity": 22.5, "electronic_permittivity": 4.06, "ionic_permittivity": 18.5, "refractive_index": 2.01, "principal_refractive_indices": [1.903, 2.009, 2.125], "birefringence": 0.223, "reflectance_below_the_gap": 0.113, "electronic_polarisability_Å3_per_formula_unit": 7.81, "static_permittivity_tensor": [[12.7, 0, 0], [0, 10.4, 0], [0, 0, 44.5]], "electronic_permittivity_tensor": [[4.03, 0, 0], [0, 3.62, 0], [0, 0, 4.52]], "born_charges_e": [{"site": "Ba", "mean": 2.83, "tensor": [[2.84, 0, 0], [0, 3.16, 0], [0, 0, 2.49]]}, {"site": "Cu", "mean": 1.21, "tensor": [[1.4, 0, 0], [0, 0.41, 0.64], [0, 1.19, 1.82]]}, {"site": "O", "mean": -2.02, "tensor": [[-2.12, -0.33, 0], [-0.14, -1.79, 0], [0, 0, -2.15]]}], "infrared_active_frequencies_cm-1": [47, 130, 144, 155, 273, 295, 366, 371, 438, 518], "permittivity_that_each_adds": [12.2, 2.16, 1.45, 0.02, 0.08, 0.53, 1.12, 0.2, 0.66, 0.07], "other_optical_frequencies_cm-1": [84, 100, 131, 191, 215, 226, 298, 319, 381, 421, 536], "highest_polar_longitudinal_frequency_cm-1": 546}, "structure": {"cell": {"a": 5.884, "b": 9.268, "c": 4.752}, "sites": [["Ba", "4c", 0, 0.3487, 0.25], ["Cu", "4a", 0, 0, 0], ["O", "8g", 0.2247, 0.0891, 0.25]], "relaxed_in": "r²SCAN", "starting_structure": "a calculated one from the Alexandria database"}, "ground_state": {"method": "r²SCAN", "program": "dft", "energy_above_hull_meV_per_atom": 21, "magnetic_order": "antiferromagnetic"}, "notes_on_the_results": {"notes": ["Of the 18.5 that the ions add to the mean permittivity, 12.2 comes from the vibration at 47 cm⁻¹ (kinetic energy 41% Cu, 41% Ba and 18% O) and 2.16 from that at 130 cm⁻¹ (39% Ba, 39% Cu and 21% O). The polar vibrations' mean frequency, weighted by what each adds and taken over inverse squares, is 56 cm⁻¹.", "The lowest optical vibration's kinetic energy is 41% Cu, 41% Ba and 18% O, and the highest one's 100% O.", "Where the gap without exact exchange is narrow or closed, as it is here, HSE06's electronic permittivity can be far off.", "The structure's symmetry forbids piezoelectricity.", "For comparison, the crystal was relaxed again and calculated wholly in PBEsol, with a U of 7 eV on Cu. Its volume there is 2.4% smaller. Its gap on the k-mesh is then 1.21 eV. That gives a mean electronic permittivity of 5.35 and a static one of 26.8, with the lowest vibration at 44 cm⁻¹. That relaxation, and any run in PBEsol with phonons or Berry phases, count in this record's times, but not in its values.", "The remaining notes are on the crystal's structure and ground state.", "The crystal lies 21 meV per atom above another structure of this formula, one from the Materials Project in space group Cmcm too but with its atoms arranged differently.", "Without a U, the gap in r²SCAN of a compound with moments on an open d shell can be several times too narrow."]}, "run_times": {"this_property": ["r²SCAN finite-difference Γ-point phonons with their ground state, 2 runs (16 atoms, spin-polarised): 3.0 min (100 k-points) and 11 min (360 k-points) on 16 vCPUs (AMD EPYC).", "r²SCAN single point with Berry-phase polarisation, 16 runs (16 atoms, 224 k-points, spin-polarised): 14 to 62 s each on 16 vCPUs (AMD EPYC), summing to 12 min.", "HSE06 single point (16 atoms, 36 k-points, spin-polarised): 34 s on 16 vCPUs (AMD EPYC).", "HSE06 DFPT permittivity and Born charges with their ground state (16 atoms, 36 k-points, further k-points of its own for the field's response, spin-polarised): 5.1 min on 32 vCPUs (AMD EPYC).", "PBEsol+U single point, 4 runs (16 atoms, spin-polarised): from 8 s (24 k-points, light settings) to 15 s (40 k-points) on 4 vCPUs (AMD EPYC), summing to 45 s.", "PBEsol+U single point (16 atoms, 150 k-points, spin-polarised): 10 s on 16 vCPUs (AMD EPYC).", "PBEsol+U search for the lowest filling of the orbitals, 2 runs (16 atoms, 12 k-points, spin-polarised, light settings): 6 to 7 s each on 4 vCPUs (AMD EPYC).", "PBEsol+U relaxation (16 atoms, 40 k-points, spin-polarised, 6 steps): 13 s on 16 vCPUs (AMD EPYC).", "PBEsol+U single point with band energies, 3 runs (16 atoms, 150 k-points, spin-polarised): from 15 s (bands at 30 k-points) to 21 s (bands at 93 k-points) on 16 vCPUs (AMD EPYC), summing to 53 s.", "PBEsol+U DFPT Γ-point phonons, permittivity and Born charges with their ground state (16 atoms, 100 k-points, further k-points of its own for the field's response, spin-polarised): 2.2 min on 16 vCPUs (AMD EPYC).", "PBEsol+U DFPT Γ-point phonons with their ground state (16 atoms, 360 k-points, spin-polarised): 5.5 min on 16 vCPUs (AMD EPYC).", "Together these used 12 vCPU-hours."]}}